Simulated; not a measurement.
{"formula": "ZnAsF5", "space_group": "C2/c", "property": "point defect", "of": {"defect": "As on Zn's site"}, "method": {"name": "r²SCAN supercell at one k-point, searched from several starting structures in PBEsol, corrected for its size, and set against HSE06's band edges", "program": "VASP 6.6.1, with our DFT code for the band edges and the permittivity, and pydefect 0.10.1 for the correction"}, "notes": ["Charges from +3 to −1 were calculated, in a supercell of 70 atoms whose images lie 9.5 Å apart. There, at one mean-value k-point, away from Γ, VASP relaxed 17 defect structures with PBEsol, and then, with r²SCAN, the best at each charge that the defect held. A relaxation stops, often at its first step in the second functional, once it is predicted to gain under 4 meV more in the first or 8 meV in the second, and that gain is counted. One that runs out of steps may have up to 50 meV left. The size correction (after Kumagai and Oba) uses a static permittivity of 8 to 22 by axis.", "Only the nearest neighbours are listed, so longer bonds may be left out.", "The remaining notes are on the crystal's structure and ground state.", "The gap of a halide in r²SCAN is typically 25 to 35% too narrow, by our tests."], "caution": "Some of these results are doubtful; see the notes after them.", "structure": {"cell": {"a": 7.144, "b": 7.391, "c": 7.218, "beta": 102.6}, "sites": [["Zn", "4a", 0, 0, 0], ["As", "4e", 0, 0.441, 0.25], ["F", "4e", 0, 0.9152, 0.25], ["F", "8f", 0.1027, 0.2704, 0.1307], ["F", "8f", 0.2216, 0.4242, 0.4632]], "relaxed_in": "r²SCAN", "starting_structure": "a calculated one from the Alexandria database"}, "values": {"stable_charges": null, "transition_levels": null, "formation_energy_with_fermi_level_at_valence_band_top_eV": null, "formation_energy_with_fermi_level_in_mid_gap_eV": null}, "ground_state": {"method": "r²SCAN", "program": "our DFT code", "energy_above_hull_meV_per_atom": 96, "magnetic_order": "none"}, "notes_on_the_results": {"notes": ["The band edges are HSE06's, by our DFT code, 6.5 eV apart. Aligned by the mean electrostatic potential, HSE06's valence-band top lies 0.81 eV below r²SCAN's, and its conduction-band bottom 0.47 eV above r²SCAN's, whose gap is 5.25 eV with the supercell's settings. Unless it is said below, a deep level stays put while those edges move, so its depth changes by that edge's shift.", "The defect's levels aren't settled, since at a charge of +3, +2 and −1 the whole cell rearranged. Started from the same rearrangement, the perfect supercell gains nothing that matters in PBEsol, so the rearrangement is the defect's own, and reaches too far for this cell.", "The study goes on without counting those runs of the defect, so none of the numbers below is settled. That leaves no calculated state at a charge of +3, +2 and −1, though one there may be stable. It may lie far lower, so any formation energy below may be far too high, and any charge beyond those that were calculated is a guess. As the Fermi level rises through the gap, the defect's charge goes from +1 to 0. (+1/0) lies 3.77 eV above the valence-band top and 2.76 eV below the conduction-band bottom.", "At a charge of +1, it has 5 F at 1.76 to 2.25 Å, where Zn had 6 F at 1.91 to 2.26 Å (of which 1 F is now 2.53 Å away). At a charge of 0, with one unpaired electron and 80% of the atoms' spin on one As, it has 3 F at 1.85 to 2.01 Å, where Zn had 6 F at 1.91 to 2.26 Å (of which 3 F are now 2.58 to 2.93 Å away), and 2 F atoms have moved 0.8 Å away from the defect's site.", "Formation energy, not settled: 1.19 eV with the Fermi level in mid-gap (−2.08 eV at the valence-band top and 1.70 eV at the conduction-band bottom), under the conditions of growth that favour the defect most, with chemical potentials, counted from the elements at 0 K, of 0.00 eV for As and −1.72 eV for Zn, in equilibrium with elemental As, solid AsF₃ from the Materials Project and solid ZnF₂ from the Materials Project. Under the conditions that favour it least, it costs 0.76 eV more. Where the energy is below zero, the defect would form until it had moved the Fermi level. These energies put the crystal 96 meV per atom above its competing phases of other formulas, so it is taken as level with them, which narrows the chemical potentials' range or fixes them.", "At a charge of 0 the defect can capture a hole from the valence-band top, which frees 3.77 eV. Its luminescence isn't settled, since its levels aren't, so these numbers are only for information. The atoms then move, by 9.3 amu^½ Å in mass-weighted distance, and give 2.08 eV to phonons, so the emission peaks at 1.69 eV. Of that relaxation, 0.61 eV is the correction for the cell's size, mostly for the ions' polarisation beyond it. The motion and its forces are only those within the cell. By the forces that set off that motion, the phonons' mean energy is 39 meV, and so the Huang–Rhys factor is 54. That makes the band 0.67 eV wide at half its height in the cold, and 0.84 eV at 300 K. The two states' parabolas cross 0.34 eV up, which is the classical barrier to capture without light. Any error in HSE06's gap passes into these energies.", "At a charge of +3, +2 and −1 at least one starting structure didn't settle, or rearranged the whole cell, and is left out.", "These further numbers aren't settled. States at a charge of +3, +2 and −1 aren't counted, since the whole cell rearranged. If they are counted, then by r²SCAN's own states, at +3, +2, +1, 0 and −1, (+3/+1) lies 2.74 eV above the valence-band top, (0/−1) lies 2.65 eV below the conduction-band bottom and the uncounted state at a charge of +2 misses being stable by 0.70 eV.", "The remaining notes are on the crystal's structure and ground state.", "The crystal's relaxation moved far from the starting structure."], "on_the_method": {"known_error": "This sort of defect wasn't checked systematically, but donors' levels deeper than 0.1 eV were 0.4 eV from measured ones on average, and anion vacancies' 0.6 eV; formation energies were 0.5 eV off for Schottky and Frenkel pairs, nearly all in halides, and a like calculation of neutral oxygen vacancies was 0.8 eV off."}}, "run_times": {"this_property": ["Our DFT code, r²SCAN single point (14 atoms, 50 k-points): 13 s on 4 vCPUs (Intel Xeon).", "Our DFT code, r²SCAN single point (14 atoms, 240 k-points): 5 s on 16 vCPUs (AMD EPYC).", "Our DFT code, HSE06 single point with band energies (14 atoms, 45 k-points, bands at 6 k-points): 44 s on 16 vCPUs (AMD EPYC).", "Our DFT code, r²SCAN single point with band energies (14 atoms, 96 k-points, bands at 4 k-points): 29 s on 4 vCPUs (Intel Xeon).", "Our DFT code, r²SCAN DFPT Γ-point phonons, permittivity and Born charges with their ground state (14 atoms, 50 k-points, further k-points of its own for the field's response): 20 s on 16 vCPUs (AMD EPYC).", "pydefect, finite-size charge corrections, 21 runs: 2 to 3 s each on 4 vCPUs (AMD EPYC), summing to 44 s.", "Its runs, timed or not, include those on the perfect crystal, and any on an element, but not those behind its hull of competing phases."]}}